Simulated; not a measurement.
{"formula": "Mg2OSe", "space_group": "Pmmn", "property": "point defect", "of": {"defect": "Li on Mg's site", "site": ["Mg", "2a", 0.25, 0.25, 0.1697]}, "method": {"name": "HSE06 supercell at one k-point, with the atoms held where r²SCAN left them after a search in PBEsol, and corrected for its size", "program": "VASP 6.6.1, with our DFT code for the band gap and the permittivities, and pydefect 0.10.1 for the correction"}, "notes": ["Only the nearest neighbours are listed, so longer bonds may be left out.", "The remaining notes are on the crystal's structure and ground state.", "The gap in r²SCAN is typically 20 to 30% too narrow, by our tests."], "caution": "Some of these results are doubtful; see the notes after them.", "structure": {"origin_choice": 2, "cell": {"a": 3.684, "b": 4.047, "c": 8.092}, "sites": [["Mg", "2a", 0.25, 0.25, 0.1697], ["Mg", "2b", 0.25, 0.75, 0.4538], ["O", "2a", 0.25, 0.25, 0.4237], ["Se", "2a", 0.25, 0.25, 0.8339]], "relaxed_in": "r²SCAN", "starting_structure": "a calculated one from the Alexandria database"}, "values": {"host_band_gap_eV": 3.57, "stable_charges": [0, -1], "transition_levels": [{"charges": "0/-1", "above_valence_band_eV": 0.05, "below_conduction_band_eV": 3.52, "kind": "shallow acceptor"}]}, "ground_state": {"method": "r²SCAN", "program": "our DFT code", "energy_above_hull_meV_per_atom": 71, "magnetic_order": "none"}, "notes_on_the_results": {"notes": ["Charges from +1 to −1 were calculated, in a supercell of 64 atoms whose images lie 10.9 Å apart. There, at one mean-value k-point, away from Γ, VASP relaxed ten defect structures with PBEsol, and then, with r²SCAN, the best at each charge that the defect held. A relaxation stops, often at its first step in the second functional, once it is predicted to gain under 4 meV more in the first or 8 meV in the second, and that gain is counted. One that runs out of steps may have up to 50 meV left. The size correction (after Kumagai and Oba) uses a static permittivity of 12.6 to 15.2 by axis. Of two sites it is on the one that is lowest at a charge of −1, by 0.26 eV in PBEsol. Its other charges were started only there, and on another site its levels may differ.", "VASP then ran HSE06 on two of the defect's structures and on the perfect cell, with the atoms held. Those are the states that were stable in r²SCAN or might become so, and the hybrid hasn't tested any other charge. The valence-band top is the perfect cell's highest level, moved by r²SCAN's step from its k-point to the true top, and the gap of 3.6 eV is HSE06's by our DFT code.", "As the Fermi level rises through the gap, the defect's charge goes from 0 to −1. (0/−1) is shallow: no deeper state of its hole was found, and a hydrogen-like model with a calculated band mass of 0.68 free-electron masses binds it by roughly 0.047 eV. No positive state was found to be stable in the gap.", "Counting from the valence-band top, the study from r²SCAN's energies, in the same gap, has (0/−1) shallow, about 0.047 eV from the valence-band top by a hydrogen-like model.", "At a charge of −1, it has 1 O at 2.02 Å and 5 Se at 2.76 to 2.84 Å, where Mg had 1 O at 2.06 Å and 5 Se at 2.73 Å.", "In HSE06 some of the charge is in a band at a charge of 0, so that state is left out.", "These further numbers aren't settled. A state at a charge of 0 isn't counted, since some of the charge is in a band. If it is counted, then by HSE06's own states, at 0 and −1, (0/−1) lies 0.31 eV above the valence-band top. The energy of so spread a hole depends on the cell. At its one k-point, the perfect crystal's highest filled level lies 0.03 eV below the valence-band top, and the hole gains up to 0.14 eV by exchange with itself.", "A shallow level's depth isn't the hybrid's own, since the model takes its mass and permittivity from the study in r²SCAN. HSE06 often makes so wide a gap too narrow, by a few tenths of an eV or, in the widest, by over 2 eV, so levels may lie further from one edge or both than is given, and one just inside the true gap may be missed."], "on_the_method": {"known_error": "Only two deep acceptors' levels were checked, which were 0.06 and 0.13 eV deeper than measured."}}, "run_times": {"this_property": ["Our DFT code, r²SCAN single point (8 atoms, 72 k-points): 5 s on 4 vCPUs (Intel Xeon 6975P-C).", "Our DFT code, HSE06 single point with band energies (8 atoms, 75 k-points, bands at 3 k-points): 28 s on 16 vCPUs (Intel Xeon).", "Our DFT code, r²SCAN single point with band energies (8 atoms, 160 k-points, bands at 4 k-points): 5 s on 4 vCPUs (AMD EPYC 9R45).", "Our DFT code, r²SCAN DFPT Γ-point phonons, permittivity and Born charges with their ground state (8 atoms, 72 k-points, 500-point k-mesh for the density and further k-points of its own for the field's response): 26 s on 16 vCPUs (AMD EPYC).", "pydefect, finite-size charge corrections, 11 runs: 2 to 3 s each on 4 vCPUs (AMD EPYC), summing to 25 s.", "Its runs, timed or not, include those on the perfect crystal, and the semilocal search for the defect's structures."]}}